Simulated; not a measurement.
{"formula": "Na2SrLaF8", "space_group": "I-4m2", "property": "plasma frequency and Fermi velocity", "method": {"name": "r²SCAN", "program": "The DFT code and BoltzTraP2 26.3.1", "known_error": "In our tests on 28 metals, its plasma frequencies missed the measured ones by 13% in the median and were mostly too high, most of all in the magnets Fe and FeSn, at 1.7 and 2.6 times the measured."}, "notes": ["BoltzTraP2 interpolated the bands from 278 irreducible k-points. The sums over the Fermi surface are at 300 K, without spin–orbit coupling. The plasma frequency is Drude's, unscreened. All electrons are taken to have one mean free path λ, which isn't calculated. Correlations that make electrons heavier are left out.", "These are the figures of the magnetic order that is given, and can change much with that order.", "The remaining notes are on the crystal's structure and ground state.", "r²SCAN can give a metal moments that are too large, or that the real one lacks, and can choose the wrong order."], "caution": "The crystal's structure or ground state is in some doubt; see the notes after the results.", "structure": {"cell": {"a": 5.596, "c": 11.547}, "sites": [["Na", "2a", 0, 0, 0], ["Na", "2c", 0, 0.5, 0.25], ["Sr", "2b", 0, 0, 0.5], ["La", "2d", 0, 0.5, 0.75], ["F", "16j", 0.2455, 0.251, 0.8725]], "relaxed_in": "r²SCAN", "starting_structure": "a calculated one from the Alexandria database"}, "values": {"plasma_frequency_eV": 1.12, "rms_fermi_velocity_1e5_m_per_s": 0.99, "resistivity_times_mean_free_path_1e-16_ohm_m2": 42.0, "lowest_plasma_frequency_eV": 0.41, "highest_plasma_frequency_eV": 1.34, "resistivity_times_mean_free_path_along_best_axis_1e-16_ohm_m2": 29.9, "resistivity_times_mean_free_path_along_worst_axis_1e-16_ohm_m2": 223, "spin_polarisation_of_current_percent": -100}, "ground_state": {"method": "r²SCAN", "program": "dft", "energy_above_hull_meV_per_atom": 94, "magnetic_order": "ferromagnetic", "kind_of_order_is_decided_in_this_method": false}, "notes_on_the_results": {"notes": ["The plasma frequency is 1.34 eV in the ab plane and 0.41 along c, with a root mean square of 1.12.", "The resistivity times λ is 29.9 × 10⁻¹⁶ Ω m² in the ab plane and 223 along c, with a harmonic mean of 42.0.", "The mean plasma frequency is 0.01 eV for the majority spin and 1.12 eV for the minority spin, which add in squares. In these sums the two spins have 0.00 and 0.73 states per eV and atom. With one relaxation time, the current's spin polarisation is 100%, in favour of the minority spin.", "The remaining notes are on the crystal's structure and ground state.", "The magnetic order is undecided, since a rougher run with opposed spins, which are slight within the atomic spheres, ended near or below parallel spins and wasn't followed up.", "The ground state's Fermi level lies about 0.2 eV below a gap of about 7.4 eV, with 1 hole between them for every 12 atoms. The crystal's carriers and moments are those of holes in its anions' p bands. A functional without exact exchange spreads such holes too far, and so can a hybrid on the same symmetric structure. A real crystal would probably trap them, on single anions or in bonds between two, and not be a magnetic metal."]}, "run_times": {"this_property": ["r²SCAN single point with band energies, 5 runs (12 atoms, 600 k-points, spin-polarised): from 22 s (bands at 278 k-points) to 60 s (bands at 320 k-points) on 16 vCPUs, summing to 3.2 min.", "BoltzTraP2, band interpolation and Boltzmann transport, 3 runs (12 atoms, 17 bands): from 8 s (46 irreducible k-points) to 11 s (278 irreducible k-points) on 4 vCPUs (AMD EPYC), summing to 27 s.", "Together these used 53 vCPU-minutes."]}}